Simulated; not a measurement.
{"formula": "VWF6", "space_group": "R-3", "property": "magnetic ground state among collinear orders", "method": {"name": "r²SCAN+U (U = 1 eV on V and 3 eV on W)", "program": "dft", "known_error": "On oxides and halides with a U in our tests, it told rightly whether a magnet has a net moment or is an antiferromagnet in 158 of 184, missed measured ordered moments by 0.3 μB on average, and gave an order to 10 of 11 that really have none. Its competing phases and elements may have used any of our builds. Put on one zero, their energies agreed within 0.13 meV per atom in nine of ten, but about one magnetic run in fifty ended in another state."}, "notes": ["The moments are spins alone, and a site's is that within a sphere whose radius is about 0.4 of its atom's shortest bond. That holds only a third to three quarters of a 4d or 5d ion's spin.", "The values with spin–orbit coupling rest on a further run, with no atom moved and the spins started along c. All the others leave it out.", "The gap in r²SCAN+U may be too narrow, but a U on Mo or W can also open a gap in a crystal that is really a metal.", "The magnetic orders were compared without spin–orbit coupling, which is strong on W, and can change which is lowest."], "caution": "Some of these results are doubtful; see the notes after them.", "structure": {"cell": {"a": 5.119, "c": 14.388}, "sites": [["V", "3a", 0, 0, 0], ["W", "3b", 0, 0, 0.5], ["F", "18f", 0.0104, 0.3726, 0.2502]], "relaxed_in": "r²SCAN+U (U = 1 eV on V and 3 eV on W)", "starting_structure": "a calculated one from the Alexandria database"}, "values": {"magnetic_order": "ferromagnetic", "kind_of_order_is_decided_in_this_method": true, "net_moment_μB_per_formula_unit": 5.0, "magnetisation_T": 0.54, "site_moments_μB": {"V": 2.19, "W": 1.06}, "with_spin_orbit": {"sizes_of_spin_moments_μB": {"V": 2.19, "W": 1.03}, "net_spin_moment_μB_per_formula_unit": 4.95}, "without_it_on_the_same_k_points": {"sizes_of_spin_moments_μB": {"V": 2.19, "W": 1.06}, "net_spin_moment_μB_per_formula_unit": 5.0}, "list_of_orders": [{"order": "parallel spins", "energy_meV_per_magnetic_atom": 0}, {"order": "spins opposed in 1/6 of the V–W pairs at 3.81 Å and 1/3 of the W–W pairs at 5.12 Å", "energy_meV_per_magnetic_atom": 6.3}, {"order": "spins opposed in 1/4 of the V–W pairs at 3.81 Å and half of the W–W pairs at 5.12 Å", "energy_meV_per_magnetic_atom": 8.5}, {"order": "V opposed to W (spins opposed in all of the V–W pairs at 3.81 Å and none of the W–W pairs at 5.12 Å)", "energy_meV_per_magnetic_atom": 39}]}, "ground_state": {"method": "r²SCAN+U", "program": "dft", "energy_above_hull_meV_per_atom": 13}, "notes_on_the_results": {"notes": ["By their coarse meshes of k-points, the list's energies can be several meV off.", "The pairs that F bridges at over 140° are V–F–W at 3.81 Å (141°).", "This is the lowest state found from ten collinear starts. The list's distances and energies, per V or W atom, are from rougher runs with fewer k-points, on the structure relaxed from parallel spins. With the two compared states relaxed and with the full k-points, the best other state of short period (spins opposed in 1/3 of the V–W pairs at 3.81 Å and 2/3 of W–W at 5.12 Å) lies 7.3 meV per V or W atom higher. An order that turns over less often, as with two layers up and two down, or unevenly, as with one spin in four, lies closer to parallel spins, at +5.0 meV per V or W atom with the full k-points, but isn't counted as the best other state. At least one more order whose period is longer than the shortest in its direction lies closer too, and isn't counted either. The list leaves out further states, from +11.5 up.", "The electrons with a U may settle in several states, and this is the lowest that a search found in this cell."]}}